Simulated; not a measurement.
{"property": "core-level binding energies and their shifts (XPS)", "surface": "bare Pd(111)", "species": "H2O2 (hydrogen peroxide), after a reaction on the surface. It is split into 2 × OH (bonded to the surface's Pd). Within the adsorbate 1 O–O bond opened.", "structure_from": "r²SCAN+rVV10 in our DFT code relaxed it, after a search with a learned potential. That search was for the whole adsorbate and met this product on the way, so other products may lie lower, and the barrier to it wasn't calculated. In that functional it lies at -2.86 eV from the clean slab and the free adsorbate.", "series": ["Core levels of the products of the adsorption of oxidants on bare Pd(111), changing the oxidant", "Core levels of the products of the adsorption of H2O2 on the close-packed faces of bare metals, changing the metal"], "slab": "The slab was cut from the bulk crystal, with 4 atomic layers. The lowest 2 are held at the bulk's places. Here its cell has 64 Pd, 2 O and 2 H in all, on 1.05 nm², which makes 0.95 of the added species per nm².", "definition": "A binding energy is the energy that takes one electron out of that atom's core shell, with the other electrons relaxed and the nuclei held, as in the main line of an X-ray photoelectron spectrum (XPS). It counts from the Fermi level. For a shift from a gas, the clean face's work function is added. A shift is this line less the other, so that a positive one is a higher binding energy. Its initial-state part is the change in the depth of the shell's Kohn–Sham level without a hole, and its final-state part is the rest, which is negative where the hole is better screened. Satellites, multiplets and vibrations are left out.", "method": "Plane-wave PAW DFT in VASP 6.6.1, in r²SCAN, RPBE and PBEsol, all on that one structure, with a cutoff of 450 eV, real-space projectors, Gaussian smearing of 0.15 eV, a shifted 3×3 mesh, and the Coulomb kernel cut off across the vacuum. The PAW files are Pd, O and H. Each energy is the difference of two self-consistent total energies, with and without the hole (ΔSCF). The hole is spherical and has no spin, and the rest of the core is frozen. The runs have no spin. The electron goes to the Fermi level. Our own classical correction, for a charge and its mirror image with the calculated dipole, takes out the repulsion of the hole's periodic images. Charges are Bader's, from critic2, and count the hole's own. They're only a rough guide to a shift, since a hole makes its atom's basin swell, and the border between two atoms of one element moves easily. So a species' gain of Bader electrons overstates what the hole draws from the slab, most of all where its atom is bonded to the surface. A bond here is a distance within about 0.4 Å of the sum of two covalent radii.", "scale": "The calculation gives only differences, so each functional is made to match one measured line of each element, which no shift depends on: O 1s at 539.9 eV in H2O gas (as given by Ozaki et al., 2016); Pd 3d5/2 at 335.08 eV from the Fermi level in palladium (as given by NIST Technical Note 1289).", "known_errors": "Our lab check was on faces of metals, clean and with atoms or small molecules. r²SCAN missed 19 measured shifts of the substrate's own top atoms by 0.07 eV on average, or 20% of their mean size (RPBE by 0.06 eV and PBEsol by 0.06 eV), and by 0.1 at most, and had the right sign in 15 of the 15 of 0.2 eV or more. It missed 34 binding energies by 0.20 eV on average, or 0.05% (RPBE by 0.26 eV and PBEsol by 0.27 eV), and by 0.7 at most. In a change of those from one species or surface to another it missed by 0.29 eV, or 23% of the changes' mean size. That met our own marks. On the molecules by which we chose the PAW files, r²SCAN's shifts differed on average from those of all-electron PySCF, whose whole core relaxes, by 0.03 eV for O (2%; 8 molecules; 0.05 eV in the final-state part alone) and 0.12 eV for Pd (in a shift of only 0.0; 2 molecules; 0.01 eV in the final-state part alone). In tests on Al, Cu or Ru, a line moved by 0.02 eV on average and 0.07 at most with the holes twice as far apart, at the same coverage (6 holes, in PBEsol); by 0.01 eV on average and 0.02 at most with a finer k-mesh (6 holes, in PBEsol); by 0.04 eV on average and 0.14 at most with a cutoff of 600 eV and exact projectors (6 holes, in r²SCAN). At the top of a tall species the holes' distance moved one by 0.11 eV. No thicker slab of a metal was tested. No shift of a surface species from a free molecule was checked against measurements, and such a one also has the error of the face's vacuum level. The lines are for this coverage, and include the field of the species in the other cells. In three PBEsol tests outside metals, a quarter of the coverage moved a line by 0.14 to 0.37 eV, or 14 to 27% of the species' change to the vacuum level. A line also depends on its structure: bonds 0.02 Å shorter moved one molecule's Hf 4f by 0.22 eV.", "substrate": {"about": "Its own lines are of a hole in a supercell of 64 atoms of the bulk crystal, at the slab's calculated lattice. The scales' crystals have lattices of their own, so even a pure metal's line can differ a little from the one that sets its scale.", "binding_energy_eV": {"Pd 3d5/2": {"r²SCAN": 335.09, "RPBE": 335.09, "PBEsol": 335.09}}, "clean_face's_work_function_eV": {"r²SCAN": 5.28, "RPBE": 5.08, "PBEsol": 5.4}, "work_function_with_the_species_in_r²SCAN_eV": 5.35}, "lines": [{"line": "O 1s", "atom": "O1", "which_is": "O in OH, bonded to H, and to 2 Pd of the surface", "atoms_like_it_with_itself": 1, "bond_lengths_ang": {"H": [1.01], "surface Pd": [2.07, 2.07]}, "hydrogen_bonds": ["donated to O, 1.63 Å from the H"], "height_over_the_clean_face's_outermost_heavy_atom_ang": 1.5, "binding_energy_eV": {"r²SCAN": 529.53, "RPBE": 529.63, "PBEsol": 529.77}, "shifts": [{"from": "free H2O2's O bonded to H and O", "eV": {"r²SCAN": -6.06, "RPBE": -6.14, "PBEsol": -5.81}, "initial-state_part_in_r²SCAN_eV": -0.68, "final-state_part_in_r²SCAN_eV": -5.38}], "in_r²SCAN": {"bader_charge_without_and_with_the_hole_e": [-1.01, -0.79], "species'_gain_of_bader_electrons_with_the_hole": 0.69, "correction_for_the_hole's_images_already_included_eV": 0.0}}, {"line": "O 1s", "atom": "O2", "which_is": "O in OH, bonded to H, and to Pd of the surface", "atoms_like_it_with_itself": 1, "bond_lengths_ang": {"H": [0.96], "surface Pd": [2.0]}, "hydrogen_bonds": ["accepted from O, 1.63 Å from the H"], "height_over_the_clean_face's_outermost_heavy_atom_ang": 2.0, "binding_energy_eV": {"r²SCAN": 529.48, "RPBE": 529.55, "PBEsol": 529.61}, "shifts": [{"from": "free H2O2's O bonded to H and O", "eV": {"r²SCAN": -6.12, "RPBE": -6.22, "PBEsol": -5.96}, "initial-state_part_in_r²SCAN_eV": -1.5, "final-state_part_in_r²SCAN_eV": -4.62}], "in_r²SCAN": {"bader_charge_without_and_with_the_hole_e": [-1.06, -0.82], "species'_gain_of_bader_electrons_with_the_hole": 0.55, "correction_for_the_hole's_images_already_included_eV": -0.02}}, {"line": "Pd 3d5/2", "atom": "Pd3", "which_is": "surface Pd bonded to 9 Pd, and to O of the species", "atoms_like_it_with_itself": 3, "bond_lengths_ang": {"Pd": "2.69 to 2.84", "species O": [2.07]}, "height_over_the_clean_face's_outermost_heavy_atom_ang": 0.0, "binding_energy_eV": {"r²SCAN": 335.31, "RPBE": 335.27, "PBEsol": 335.26}, "shifts": [{"from": "the substrate's own line", "eV": {"r²SCAN": 0.22, "RPBE": 0.18, "PBEsol": 0.18}, "initial-state_part_in_r²SCAN_eV": 0.21, "final-state_part_in_r²SCAN_eV": 0.01}], "in_r²SCAN": {"bader_charge_without_and_with_the_hole_e": [0.19, 0.31], "range_of_the_like_atoms'_initial-state_shifts_from_this_one_eV": [-0.01, 0.22], "correction_for_the_hole's_images_already_included_eV": 0.0}}], "agreement_of_the_functionals": {"shifts_whose_sign_they_agree_on": 3, "shifts_whose_sign_they_disagree_on": 0, "their_mean_span": "0.21 eV, or 5% of the shifts' mean size"}, "clean_face's_top_atoms'_binding_energies_in_r²SCAN_eV": ["Pd bonded to 9 Pd, 0.0 Å deep: 334.83", "Pd bonded to 12 Pd, 2.2 Å deep: 335.02"], "structure": {"about": "In Å, with z along the outward normal. The atoms with lines are numbered, and the rest of the species and the slab's nearest atoms follow.", "cell_ang": [[11.004, 0.0, 0.0], [-5.502, 9.529, 0.0], [0.0, 0.0, 20.0]], "atoms": ["O1 0.00 0.00 0.00", "O2 2.26 -1.13 0.54", "Pd3 -0.42 -1.40 -1.46", "H 0.78 -0.45 0.45", "H 2.41 -1.98 0.98", "Pd 2.40 -1.39 -1.43", "Pd 1.00 1.06 -1.47", "Pd -1.84 1.06 -1.49", "Pd -0.43 -2.91 -3.69", "Pd -1.79 -3.75 -1.47", "Pd 0.98 -3.78 -1.47", "Pd -3.18 -1.36 -1.48", "Pd 0.95 -0.55 -3.73", "Pd -1.81 -0.55 -3.74", "Pd 3.73 -3.76 -1.47", "Pd -7.25 1.04 -1.47", "Pd -5.89 -1.36 -1.47"]}, "run_times": ["the ground state of a slab in VASP, in PBEsol and then RPBE and then r²SCAN (68 atoms): 1,188 s on 16 vCPUs (Intel Xeon).", "a core hole of a slab in VASP, in PBEsol and then RPBE and then r²SCAN, 3 runs (68 atoms): 1,289 to 2,122 s each on 16 vCPUs (AMD EPYC, Intel Xeon)."]}